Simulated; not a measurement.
{"formula": "BaW2O6", "space_group": "C2/m", "property": "electronic permittivity and Born charges", "method": {"name": "HSE06 perturbation theory, with the ions held, on the structure from r²SCAN+U (U = 3 eV on W), in its magnetic order", "program": "dft", "known_error": "In our tests of HSE06 on 15 magnetic insulators, beside four in which it gave no value or didn't finish, the electronic permittivity was typically 6% from the measured one, and no crystal's mean error was much over 10%, except in two compounds of Eu, whose values were 20 and 51% too high, but no tested crystal had a moment on a 4d or 5d metal."}, "notes": ["The indices and the reflectance, at normal incidence, hold well below the gap and above the vibrations, and the polarisability is by Clausius and Mossotti's relation. A single permittivity is a mean over directions, and the single index and the reflectance follow from the mean electronic permittivity. The principal indices are listed lowest first, and the birefringence is their spread.", "Tensors have x along a and y in the plane of a and b, and a Born tensor is that of the atom at its site's listed position, with a row for each direction of the field. An element's sites are numbered in the structure's order.", "The structure's stability wasn't tested in HSE06.", "The values leave out spin–orbit coupling.", "The remaining notes are on the crystal's structure and ground state.", "The gap in r²SCAN+U may be too narrow, but a U on Mo or W can also open a gap in a crystal that is really a metal.", "The magnetic orders were compared without spin–orbit coupling, which is strong on W, and can change which is lowest.", "r²SCAN+U can choose the wrong magnetic order, or give one to a crystal that really has none.", "A U can give moments to a compound with one d electron that really has none, as it does the metal SrVO₃, and VO₂, whose ions really pair."], "caution": "The crystal's structure or ground state is in some doubt; see the notes after the results.", "values": {"electronic_permittivity": 4.2, "refractive_index": 2.05, "principal_refractive_indices": [1.734, 2.159, 2.218], "birefringence": 0.484, "reflectance_below_the_gap": 0.118, "electronic_polarisability_Å3_per_formula_unit": 17.4, "electronic_permittivity_tensor": [[4.87, 0, 0.31], [0, 4.66, 0], [0.31, 0, 3.06]], "born_charges_e": [{"site": "Ba", "mean": 2.93, "tensor": [[2.7, 0, 0.33], [0, 2.46, 0], [0.02, 0, 3.63]]}, {"site": "W", "mean": 5.3, "tensor": [[6.15, 0, 1.73], [0, 6.63, 0], [0.7, 0, 3.13]]}, {"site": "O1", "mean": -2.34, "tensor": [[-1.4, 0, 0.6], [0, -4.03, 0], [0.52, 0, -1.58]]}, {"site": "O2", "mean": -2.22, "tensor": [[-3.05, 0.91, -1.25], [0.78, -1.91, -0.26], [-0.62, -0.43, -1.68]]}]}, "structure": {"cell": {"a": 5.131, "b": 9.695, "c": 5.674, "beta": 92.83}, "sites": [["Ba", "2a", 0, 0, 0], ["W", "4h", 0, 0.3424, 0.5], ["O", "4i", 0.3948, 0, 0.697], ["O", "8j", 0.1922, 0.1902, 0.3121]], "relaxed_in": "r²SCAN+U (U = 3 eV on W)", "starting_structure": "a calculated one from the Alexandria database"}, "ground_state": {"method": "r²SCAN+U", "program": "dft", "energy_above_hull_meV_per_atom": 68, "magnetic_order": "ferromagnetic", "kind_of_order_is_decided_in_this_method": false}, "notes_on_the_results": {"notes": ["The remaining notes are on the crystal's structure and ground state.", "One compound that might be among its lowest competing phases, W₈O₂₁ (from the Materials Project, space group Pbam, with 116 atoms in its primitive cell), went uncalculated, so the energy above the hull may be too low.", "The magnetic order is undecided, since the lowest states are too close to rank with confidence.", "The gap depends on the order: in r²SCAN+U and on the same k-points, another state, with opposed spins and no net moment, has a gap that is 0.10 eV wider.", "A U works against bonds between atoms of Mo or W, and favours moments in their place: in our tests with r²SCAN, it removed the pairs of MoO₂'s measured structure, and took the real La₂Mo₂O₇ from 9 to 67 meV per atom above the hull. Here such atoms have moments and lie near enough to bond, so those moments, the structure and any gap may be false, and the crystal may seem more stable than it is."]}, "run_times": {"this_property": ["HSE06 single point (9 atoms, 36 k-points, spin-polarised): 47 s on 16 vCPUs (AMD EPYC).", "HSE06 DFPT permittivity and Born charges with their ground state (9 atoms, 36 k-points, spin-polarised): 13 min on 16 vCPUs (AMD EPYC).", "Together these used 3.6 vCPU-hours."]}}